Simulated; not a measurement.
{"step": "Ru(chd)(CO)3* → Ru(CO)3* + chd*", "abbreviations": {"chd": "1,3-cyclohexadiene, C6H8"}, "face": "Ru(0001)", "about": "Part of a network of reactions for the thermal atomic layer deposition of Ru on itself. The slab was cut from the crystal at rev-vdW-DF2's lattice (a = 2.711, c = 4.276 Å), and is 6.4 Å thick, with its lowest 50% of atoms held. In rev-vdW-DF2's tests of this slab with Cl, CO and an adatom, a finer k-mesh than the energies' moved an energy of adsorption by up to 0.01 eV (0.5%), a wider cell (where the site was the same) by 0.01 eV (0.6%), and more held layers by 0.07 eV (3.3%), where the percentages are of those energies' mean size.", "method": "Plane-wave PAW DFT in our DFT code. rev-vdW-DF2 made the structures and vibrations, from starts that learned potentials proposed, and r²SCAN+rVV10, optB88-vdW and RPBE are single points on those structures. optB88-vdW is close kin to rev-vdW-DF2, so their agreement shows little, and RPBE has no dispersion, so it binds large fragments too weakly. A star marks what is adsorbed. Each fragment is alone in its cell on a clean face, where a film that grows is crowded and rough. Energies are electronic, with no zero-point energy unless they say so. The slab is Ru100, with its lowest 50 atoms held, in a cell of 1.59 nm² by 25 Å, with a dipole correction. Its k-mesh is 2×2 shifted for structures and 3×3 shifted for energies, which are extrapolated from a Gaussian smearing of 0.2 eV. Each energy had a search for lower electronic states. rev-vdW-DF2's also tested for a magnet, and the other methods have spin only where it found one. Wavenumbers are with the slab held still, so by the reduced mass the stretch of a bond to one of its atoms is too low, by up to about half where that atom is much the lighter. Reactants and products are each at their lowest found, and apart, from runs that aren't among those timed here. For a metal complex that any cycle doses, a whole silane, H2, O2, O3 and N2O, that is only among the forms in which it lands from the gas. Free molecules and solids were relaxed in rev-vdW-DF2 too, in cells and meshes of their own, and each method has one cutoff for them and the slab. Atoms count as bonded within 1.22 times the sum of their covalent radii plus 0.1 Å, and hollows of different stacking aren't told apart.", "search": "The learned potential PET-MAD began 64 scans, and refined the lowest, which it also tried at 24 other places. Another learned potential climbed from 32 copies of the lowest tops. DFT tried 2 of the lowest paths, and a lower one may exist. Moves between sites and conformers are taken to be faster than the step. One calculator jumped between all these structures, which is the likely cause of any warning on its trajectory's energy.", "known_errors": ["Against 15 barriers of small molecules on Ru, Rh, Ir and NiAl, derived from measurements (three are those of functionals that match molecular beams, one of them RPBE), the mean absolute error was 0.41 eV (46% of the mean size) in rev-vdW-DF2, 0.50 (55%) in r²SCAN+rVV10, 0.35 (39%) in optB88-vdW and 0.16 (18%) in RPBE. On average rev-vdW-DF2 put the 7 from the gas 0.56 eV (77%) too low, the 5 splittings on the surface 0.29 eV (31%) too low and the 3 recombinations 0.28 eV (22%) too high. In rev-vdW-DF2, 29 differences between them of over 0.2 eV (0.87 on average) were 58% off, and 86% had the right sign. So rev-vdW-DF2 missed our pass mark (0.2 eV and 25%, with differences under 50% off and 85% right in sign). RPBE met it. Trends between faces are barely tested. No measured case had a halogen, a precursor or a large ligand, or was on Mo or a silicide.", "In all 26 whole reactions that were checked against tabulated enthalpies (of metal halides, carbonyls and RuO₄), all four methods put the way from the gaseous precursor to the film too far uphill, by a mean 1.6 to 1.9 eV a molecule (47% to 57% of the mean size). Their spread doesn't show this error, and how it's shared among the steps is unknown.", "A random 162 steps were searched again on PET-MAD alone, about three times as hard and from another seed. In rev-vdW-DF2 its top was over 0.1 eV lower (about 14% of a typical barrier) in 24, and that much higher in 11. Only 10 of the lower ones were converged saddles that lead to the products, and those were at most 0.5 eV lower.", "As a test of the program alone, VASP made r²SCAN+rVV10 single points on the same structures for 1099 steps of smaller fragments without spin. Its barriers differed from our DFT code's by a mean 0.004 eV (0.6% of their mean size), and by at most 0.03."], "outcome": "On the lowest proposed path DFT couldn't converge this step's saddle, so the barrier is only an estimate, which may be too high or too low. The top is no stationary point: DFT relaxed it with its reacting coordinates held where PET-MAD's path was highest, and with springs on any other bond within the adsorbate that was about to part. Its distances from the slab were held too, as a first relaxation slid away from that point or was otherwise unsound. ", "reaction_energy_eV": {"rev-vdW-DF2": -0.57, "r²SCAN+rVV10": -0.62, "optB88-vdW": -0.6, "RPBE": -0.31, "range": "0.31 eV, 59% of their mean size (0.05 eV without RPBE)", "signs": "agree"}, "in_rev-vdW-DF2": {"apart": {"Ru(chd)(CO)3*": "Ru to 3 Ru; C to 3 Ru (×3); O to 1 Ru (×3)", "Ru(CO)3*": "Ru to 3 Ru; C to 3 Ru; C to 1 Ru (×2)", "chd*": "C to 1 Ru (×3); C to 2 Ru; H to 1 Ru"}, "at_the_top": {"bonds_to_the_slab_Å": {"Ru1–Ru(s)": [2.73, 2.75, 2.83], "C4–Ru(s)": [2.31], "C6–Ru(s)": [2.27], "C16–Ru(s)": [2.15, 2.19, 2.33], "O17–Ru(s)": [2.2], "C18–Ru(s)": [2.02, 2.13], "O19–Ru(s)": [2.21], "C20–Ru(s)": [2.1, 2.1, 2.2], "O21–Ru(s)": [2.19]}, "own_bonds_Å": {"C2–C4": 1.46, "C4–C6": 1.43, "C6–C8": 1.53, "C8–C11": 1.55, "C2–C14": 1.38, "C11–C14": 1.51, "Ru1–C16": 2.0, "C16–O17": 1.25, "Ru1–C18": 1.98, "C18–O19": 1.25, "Ru1–C20": 2.01, "C20–O21": 1.26}, "bader_charge_e": -1.6, "bader_charges_e": {"Ru1": 0.54, "C2": -0.04, "C4": -0.13, "C6": -0.12, "C8": 0.04, "C11": 0.06, "C14": -0.11, "C16": 0.4, "O17": -1.06, "C18": 0.42, "O19": -1.07, "C20": 0.33, "O21": -1.05}, "work_function_eV": {"clean": 5.29, "with_it": 4.59}, "d_band_centre_of_the_bonded_atoms_when_clean_eV": -1.46, "largest_move_of_a_slab_atom_Å": 0.2, "wavenumbers_cm-1": "36i 57 62 88 111 119 130 149 161 165 197 226 234 252 264 272 281 297 316 338 349 380 386 474 496 498 511 526 605 676 750 755 797 852 879 930 942 972 997 1064 1123 1143 1176 1222 1272 1294 1326 1350 1368 1392 1407 1414 1432 1439 1512 2890 2900 2926 2931 2949 2960 3006 3088"}}, "notes": ["Whatever has over nine atoms other than H is in a wider cell than the rest. Each energy is taken against its own cell's clean slab."], "notes_on_the_results": {"doubts": ["Ru(CO)3* has a ligand that touches its Ru only by another atom than the usual C, which is 2.60 Å away."]}, "run_times": ["a search for a fragment's poses with the learned potential PET-MAD (121 atoms): 662 s on 16 vCPUs (AMD EPYC).", "a search for a step's saddles with the learned potential PET-MAD (121 atoms): 5,382 s on 16 vCPUs (AMD EPYC).", "rev-vdW-DF2 search for a saddle and its ends in our DFT code, with the learned potential PET-MAD choosing the steps, 2 runs (121 atoms): 10,633 to 16,214 s each on 16 vCPUs (AMD EPYC, Intel Xeon).", "rev-vdW-DF2 relaxation of a slab in our DFT code (100 atoms): 82 s on 16 vCPUs (AMD EPYC).", "rev-vdW-DF2 single point on a slab in our DFT code, with a search for lower electronic states, 3 runs (100 to 121 atoms): 47 to 1,175 s each on 16 vCPUs (AMD EPYC).", "r²SCAN+rVV10 single point on a slab in our DFT code, with a search for lower electronic states, 2 runs (100 to 121 atoms): 266 to 551 s each on 16 vCPUs (AMD EPYC).", "optB88-vdW single point on a slab in our DFT code, with a search for lower electronic states, 2 runs (100 to 121 atoms): 78 to 111 s each on 16 vCPUs (AMD EPYC).", "RPBE single point on a slab in our DFT code, with a search for lower electronic states, 2 runs (100 to 121 atoms): 54 to 125 s each on 16 vCPUs (AMD EPYC, Intel Xeon).", "searches for saddles and their ends with a learned potential, and not DFT (121 atoms): 36 s on one shared H100.", "rev-vdW-DF2 relaxation of a held top in our DFT code, with the learned potential PET-MAD choosing the steps, 2 runs (121 atoms): 208 to 286 s each on 16 vCPUs (AMD EPYC).", "rev-vdW-DF2 force constants of an adsorbate by finite differences in our DFT code, 4 runs (121 atoms): 1,852 to 2,533 s each on 16 vCPUs (AMD EPYC, Intel Xeon)."]}